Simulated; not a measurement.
{"formula": "KMgF3", "space_group": "Pm-3m", "property": "Seebeck coefficient against doping and temperature", "of": {"carriers": "electrons"}, "method": {"name": "Boltzmann equation at a constant relaxation time, on HSE06's bands with spin–orbit coupling, as our own script fitted them to its levels and r²SCAN's", "program": "The DFT code and BoltzTraP2 26.3.1", "known_error": "In our only tests with gaps over 1 eV in r²SCAN, on three oxides and TiCoSb, whose gaps reach 2.2 eV, it fell short of all 14 measured coefficients, typically by a third."}, "notes": ["BoltzTraP2 interpolated the bands from 82 k-points that symmetry leaves distinct, and misses further points near the edges by about 1 meV.", "Each mass is that of one parabolic band with as many electrons and the same conductivity or Seebeck coefficient.", "While one sign of carrier conducts, the coefficient depends on how the relaxation time changes with energy, and not on its length. The second set of values has scattering in proportion to the density of states, which in doped crystals missed measurements by more, nearly always falling short, and sometimes had the wrong sign.", "The highest power factor is sought among the dopings of 10¹⁷ to 10²¹ per cm³ that give the coefficient the carriers' own sign, and leave the Fermi level within 0.5 eV of the gap.", "Doping only moves the Fermi level in the static crystal's bands, which is crude at 10²¹ per cm³. Phonon drag and polarons are left out, and whether the crystal can be so doped or so heated isn't calculated.", "The remaining notes are on the crystal's structure and ground state.", "The gap of a halide in r²SCAN is typically 25 to 35% too narrow, by our tests."], "caution": "Some of these results are doubtful; see the notes after them.", "values": {"net_doping_per_cm3": [1e+18, 1e+19, 1e+20, 1e+21], "seebeck_coefficient_microvolt_per_K": {"300 K": [-408, -217, -70, null], "600 K": [-498, -302, -127, null], "900 K": [-551, -354, -169, null]}, "seebeck_coefficient_with_scattering_by_density_of_states_microvolt_per_K": {"300 K": [-361, -176, -47, null], "600 K": [-451, -257, -92, null], "900 K": [-504, -308, -129, null]}, "conductivity_over_relaxation_time_1e18_per_ohm_m_s": {"300 K": [0.054, 0.54, 5.3, null], "600 K": [0.053, 0.53, 5.3, null], "900 K": [0.053, 0.53, 5.2, null]}, "fermi_level_above_the_conduction_band_bottom_eV": {"300 K": [-0.06, 0.01, 0.15, null], "600 K": [-0.17, -0.04, 0.13, null], "900 K": [-0.3, -0.12, 0.11, null]}, "conductivity_mass_in_electron_masses": {"300 K": [0.52, 0.52, 0.53, null], "600 K": [0.53, 0.53, 0.54, null], "900 K": [0.54, 0.54, 0.54, null]}, "seebeck_mass_in_electron_masses": {"300 K": [0.52, 0.52, 0.52, null], "600 K": [0.52, 0.52, 0.52, null], "900 K": [0.52, 0.52, 0.52, null]}, "highest_power_factor_over_relaxation_time_1e10_W_per_m_K2_s": {"300 K": 3.0, "600 K": 8.4, "900 K": 15}, "doping_at_that_power_factor_per_cm3": {"300 K": 3e+19, "600 K": 9e+19, "900 K": 2e+20}, "seebeck_coefficient_at_that_power_factor_microvolt_per_K": {"300 K": -130, "600 K": -132, "900 K": -134}, "gap_of_these_bands_eV": 9.59}, "structure": {"cell": {"a": 3.981}, "sites": [["K", "1a", 0, 0, 0], ["Mg", "1b", 0.5, 0.5, 0.5], ["F", "3c", 0, 0.5, 0.5]], "relaxed_in": "r²SCAN", "starting_structure": "a measured one from the Crystallography Open Database"}, "ground_state": {"method": "r²SCAN", "program": "dft", "energy_above_hull_meV_per_atom": 0, "magnetic_order": "none"}, "notes_on_the_results": {"notes": ["The bands are r²SCAN's, corrected by a fit to HSE06's own levels at 58 k-points. Near the edges the fit misses a point that is left out of it by about 1 meV, on average.", "The bands have a gap of 9.59 eV, against a gap of 8.29 eV in r²SCAN with spin–orbit coupling.", "Within 0.3 eV of their bottom, the conduction bands have minima at Γ (one valley).", "A null Seebeck coefficient at one doping is where the Fermi level would lie over 0.5 eV beyond the gap, which wasn't calculated."]}, "run_times": {"this_property": ["r²SCAN+SOC single point with band energies, 4 runs (5 atoms, 128 k-points): from 5 s (bands at 10 k-points) to 12 s (bands at 72 k-points) on 4 vCPUs, summing to 34 s.", "Gaussian-process model of a hybrid's correction to the bands, 3 runs: 1 to 2 s each on 4 vCPUs (AMD EPYC), summing to 5 s.", "HSE06+SOC single point with band energies, 2 runs (5 atoms, 5×5×5 k-mesh, light settings): 22 s (bands at 28 k-points) and 23 s (bands at 20 k-points) on 16 vCPUs (AMD EPYC).", "BoltzTraP2, band interpolation and Boltzmann transport (5 atoms, 7 bands, 82 irreducible k-points): 9 s on 4 vCPUs (AMD EPYC).", "BoltzTraP2, band interpolation and search for valleys (5 atoms, 7 bands, 82 irreducible k-points): 4 s on 4 vCPUs (AMD EPYC).", "Together these used 15 vCPU-minutes."]}}